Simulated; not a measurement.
{"material": "amorphous SiO₂/largely crystalline HfO₂ with an oxide layer of 50% Ca and 50% Sr", "family": "dipole layers between amorphous silica and largely crystalline hafnia", "design": {"dopant": "Sr", "codopant": "Ca", "share": 50}, "added_cations_1e14_per_cm2": {"Ca": 3.63, "Sr": 3.63}, "method": "Learned potentials made this structure. NEP89 quenched the two films, and PET-MAD relaxed them, and then, with every mass set to 25 u, melted the middle of the stack at 5000 K, held it at 3200 K for 4.5 ps, cooled it to 1400 K in 9 ps and then to 100 K, and relaxed it. r²SCAN at 500 eV (PAW, Γ point, dipole correction) then relaxed it for up to 12 steps, towards 0.12 eV/Å. Atoms tagged 0 stayed where the potentials put them, and those tagged 2 moved as one body. The undoped stacks' and crystalline oxides' values were calculated beforehand in the DFT code, with the same PAW files. A threshold shift is the vacuum step of a blank, which is the same stack with a layer of HfO₂, less this stack's.", "check_against_measurements": "This method missed its check: for six elements, differences between mean shifts were 0.32 V off, where 0.25 was allowed and predicting no change gives 0.44. That supports a large change's direction, and not its size. The other quantities are unchecked. No measured shift was compared for Ca. Measured with Sr alone, in other stacks: the most negative of five caps of unknown dose (Kirsch et al., Applied Physics Letters, 2008), whose shifts were 0.25 to 0.6 V in size (Sivasubramani et al., VLSI Symposium 2007).", "limits": "There is no silicon channel, gate metal or fixed charge, and the layer was put at the interface by hand. The potentials have no explicit long-range electrostatics. PET-MAD's energies favour large dipoles more than r²SCAN's do, so it probably exaggerates differences between layers. The slab's free faces can set its gap. The melt's height is fixed by an assumed volume for each oxide, which the added thickness mostly repeats.", "note": "This is one small glass. Its step scatters from glass to glass by 0.6 to 1.2 V, depending on the layer, so only the mean of many is a prediction. A state's shares are as the DFT code divides it among the atoms, and another division would give other shares.", "zero_of_the_shifts": "The blank only adds HfO₂ to HfO₂, which should shift nothing, yet its vacuum step lies 0.26 ± 0.05 V from that of the stack with no layer, for an unknown cause. So the zero of these shifts is unsure by about that much, and those from the blank were mostly more negative than the measured ones.", "threshold_shift_of_all_cells_V": {"mean": -1.178, "standard_error": 0.075, "cells": 127, "mean_from_the_stack_with_no_layer": -0.917}, "r2SCAN": {"vacuum_step_hafnia_less_silica_eV": -0.518, "slab_gap_eV": 4.378, "highest_filled_state_shares": {"O": 0.95, "Si": 0.02, "Hf": 0.0, "Sr": 0.01, "Ca": 0.01}, "lowest_empty_state_shares": {"O": 0.43, "Si": 0.02, "Hf": 0.54, "Sr": 0.01, "Ca": 0.01}, "threshold_shift_V": -1.336, "largest_force_left_eV_per_angstrom": 0.101, "dopants": {"Ca": {"effective_coordination_number": 4.67, "oxygen_bond_angstrom": 2.311, "share_of_its_oxygens_on_Si": 0.8, "share_of_its_oxygens_on_Hf": 0.27}, "Sr": {"effective_coordination_number": 5.43, "oxygen_bond_angstrom": 2.558, "share_of_its_oxygens_on_Si": 0.5, "share_of_its_oxygens_on_Hf": 0.68}}, "Si_O_Si_bridges": 40, "oxygens_on_one_Si": 16, "O_O_bonds": 0}, "structure_from_the_learned_potentials": {"cell_angstrom": [10.5, 10.5, 29.0], "elements": "O O O O O O O O O O Si O O Si O Si O Si Si Si O O Si O Si Si O O O O O O O O O Si Si Si Si O O O O Si Si Si Si O O O O O O Si O Si Si Si O Si Si O O O Si O O O O O O O Hf O O Hf O O O Hf Hf O Hf O Hf Hf Hf Hf O Hf O O Hf O O O Hf Hf Hf O O O O O O O O O O O O Hf Hf O Hf Hf O O O Hf O O Hf O O O O O Hf O O O O O O Hf O O Hf O O O O Hf Sr Ca O Ca O O Sr O Ca Ca O O Sr Sr O O", "tags": "0000001010011001100101110011100000010111111100110101001010111010101111111112112222111122112121221122222111122212112212111111212121221221221122221111111111111111", "positions_angstrom": [[5.554, 1.892, 6.264], [6.562, 4.452, 5.756], [10.26, 9.547, 7.701], [0.335, 1.472, 8.82], [4.855, 10.169, 7.628], [3.696, 0.195, 5.288], [8.39, 7.701, 13.637], [0.95, 10.071, 5.374], [2.907, 7.392, 13.2], [6.982, 8.707, 7.729], [5.445, 3.518, 6.558], [2.346, 5.825, 15.191], [2.453, 9.596, 11.59], [2.313, 3.588, 6.192], [0.058, 5.784, 7.967], [3.414, 7.133, 9.363], [3.86, 8.12, 15.528], [0.138, 5.9, 6.352], [1.889, 1.726, 8.424], [1.942, 5.465, 16.748], [4.656, 7.613, 8.534], [2.462, 5.985, 8.766], [2.569, 7.427, 14.753], [7.837, 3.596, 9.729], [2.177, 0.62, 5.748], [10.296, 10.442, 9.03], [5.088, 5.148, 12.614], [3.75, 1.173, 12.282], [5.712, 2.997, 11.173], [8.821, 9.131, 5.671], [3.919, 3.954, 6.1], [5.776, 3.847, 8.148], [0.394, 7.495, 6.003], [2.238, 0.575, 7.356], [6.264, 9.827, 5.488], [7.586, 10.254, 10.386], [7.304, 8.705, 6.116], [2.428, 0.766, 11.496], [0.92, 5.891, 9.338], [6.7, 9.658, 13.31], [8.69, 0.085, 9.254], [6.277, 5.657, 10.129], [2.596, 8.548, 9.314], [9.02, 3.922, 13.687], [7.601, 5.665, 6.198], [6.919, 4.729, 8.952], [1.571, 8.701, 10.534], [7.552, 1.205, 11.139], [7.612, 5.646, 7.82], [0.505, 4.76, 10.315], [9.173, 5.46, 5.752], [10.065, 5.114, 13.411], [2.057, 3.175, 7.739], [10.387, 9.056, 6.159], [0.393, 9.75, 10.309], [5.102, 0.3, 6.144], [5.408, 6.17, 11.42], [5.566, 8.991, 8.494], [8.234, 3.479, 12.266], [0.522, 1.313, 13.984], [7.278, 2.815, 11.095], [7.103, 7.134, 5.661], [3.941, 6.636, 10.805], [1.957, 2.213, 5.325], [7.4, 8.398, 12.589], [1.336, 4.87, 5.842], [6.093, 9.714, 9.875], [8.164, 9.026, 11.272], [8.05, 4.165, 14.949], [0.923, 7.191, 10.545], [2.497, 1.403, 9.949], [1.163, 8.085, 15.098], [3.435, 2.282, 15.884], [8.46, 9.686, 19.162], [3.141, 6.104, 17.61], [1.333, 7.195, 22.18], [4.561, 4.536, 19.638], [9.209, 8.347, 16.697], [8.333, 5.83, 23.656], [10.083, 4.53, 23.285], [4.836, 1.946, 22.183], [4.836, 5.827, 23.652], [7.641, 8.21, 17.87], [8.324, 1.628, 20.103], [1.081, 2.997, 18.447], [6.418, 5.71, 19.507], [6.581, 9.779, 23.282], [6.586, 4.534, 23.283], [1.635, 4.578, 19.538], [6.729, 0.36, 19.568], [6.582, 8.306, 21.89], [1.88, 3.817, 16.711], [1.332, 1.944, 22.184], [9.839, 4.03, 18.669], [1.332, 8.635, 23.705], [8.331, 0.577, 23.659], [4.786, 9.403, 16.831], [9.977, 0.442, 19.602], [10.081, 9.781, 23.283], [3.084, 3.056, 21.898], [10.083, 3.056, 21.897], [8.33, 8.636, 23.702], [4.837, 3.386, 23.709], [4.348, 0.501, 15.769], [1.353, 7.037, 20.053], [4.855, 7.028, 20.083], [4.818, 1.394, 20.037], [4.83, 0.577, 23.655], [10.083, 8.306, 21.893], [3.083, 8.308, 21.893], [10.021, 2.593, 13.792], [8.333, 7.194, 22.178], [3.136, 6.028, 19.599], [6.596, 6.491, 17.688], [4.832, 7.195, 22.178], [3.084, 4.53, 23.285], [1.273, 1.787, 20.092], [1.334, 5.826, 23.653], [6.875, 3.923, 18.845], [5.142, 2.92, 18.6], [1.811, 1.591, 14.904], [2.35, 3.686, 11.986], [10.343, 5.82, 19.372], [10.3, 1.435, 17.856], [8.334, 3.387, 23.709], [6.465, 1.436, 17.947], [10.08, 5.778, 21.697], [5.946, 9.259, 18.673], [8.333, 1.944, 22.185], [3.315, 9.593, 18.146], [1.332, 3.384, 23.712], [3.076, 0.528, 21.698], [6.139, 7.463, 12.061], [3.083, 5.779, 21.698], [10.079, 0.528, 21.7], [2.828, 0.38, 19.53], [4.833, 8.635, 23.706], [6.58, 0.529, 21.698], [4.16, 3.236, 12.419], [2.985, 1.887, 18.085], [1.33, 0.576, 23.657], [6.585, 5.779, 21.695], [6.586, 3.057, 21.895], [3.082, 9.782, 23.283], [0.877, 9.704, 16.737], [8.264, 9.626, 14.93], [4.306, 3.191, 14.353], [9.815, 6.73, 15.134], [6.646, 8.942, 16.268], [1.099, 9.842, 19.368], [8.306, 2.92, 17.226], [1.055, 1.142, 12.348], [0.111, 2.99, 11.328], [1.555, 5.698, 12.403], [4.799, 3.529, 16.788], [8.404, 6.694, 19.714], [4.39, 9.465, 13.29], [5.61, 5.197, 15.218], [10.203, 0.126, 14.622], [0.508, 6.044, 17.304]]}, "structure_after_r2SCAN": {"cell_angstrom": [10.5, 10.5, 29.0], "elements": "O O O O O O O O O O Si O O Si O Si O Si Si Si O O Si O Si Si O O O O O O O O O Si Si Si Si O O O O Si Si Si Si O O O O O O Si O Si Si Si O Si Si O O O Si O O O O O O O Hf O O Hf O O O Hf Hf O Hf O Hf Hf Hf Hf O Hf O O Hf O O O Hf Hf Hf O O O O O O O O O O O O Hf Hf O Hf Hf O O O Hf O O Hf O O O O O Hf O O O O O O Hf O O Hf O O O O Hf Sr Ca O Ca O O Sr O Ca Ca O O Sr Sr O O", "tags": "0000001010011001100101110011100000010111111100110101001010111010101111111112112222111122112121221122222111122212112212111111212121221221221122221111111111111111", "positions_angstrom": [[5.554, 1.892, 6.264], [6.562, 4.452, 5.756], [10.26, 9.547, 7.701], [0.335, 1.472, 8.82], [4.855, 10.169, 7.628], [3.696, 0.195, 5.288], [8.375, 7.622, 13.591], [0.95, 10.071, 5.374], [2.884, 7.263, 13.145], [6.982, 8.707, 7.729], [5.445, 3.518, 6.558], [2.332, 5.596, 15.097], [2.448, 9.544, 11.579], [2.313, 3.588, 6.192], [0.058, 5.784, 7.967], [3.414, 7.113, 9.352], [3.848, 7.874, 15.488], [0.138, 5.9, 6.352], [1.889, 1.726, 8.424], [1.919, 5.169, 16.639], [4.656, 7.613, 8.534], [2.46, 5.964, 8.759], [2.558, 7.213, 14.698], [7.823, 3.581, 9.723], [2.177, 0.62, 5.748], [10.296, 10.442, 9.03], [5.073, 5.088, 12.586], [3.744, 1.114, 12.27], [5.677, 2.932, 11.121], [8.821, 9.131, 5.671], [3.919, 3.954, 6.1], [5.776, 3.847, 8.148], [0.394, 7.495, 6.003], [2.238, 0.575, 7.356], [6.264, 9.827, 5.488], [7.588, 10.229, 10.383], [7.304, 8.705, 6.116], [2.424, 0.72, 11.48], [0.92, 5.866, 9.337], [6.699, 9.611, 13.308], [8.692, 0.077, 9.254], [6.279, 5.648, 10.128], [2.574, 8.515, 9.296], [8.988, 3.781, 13.677], [7.601, 5.665, 6.198], [6.919, 4.729, 8.952], [1.557, 8.664, 10.525], [7.555, 1.175, 11.133], [7.612, 5.646, 7.82], [0.518, 4.72, 10.304], [9.173, 5.46, 5.752], [10.031, 4.968, 13.379], [2.057, 3.175, 7.739], [10.387, 9.056, 6.159], [0.391, 9.724, 10.293], [5.102, 0.3, 6.144], [5.392, 6.138, 11.418], [5.566, 8.991, 8.494], [8.178, 3.414, 12.263], [0.464, 1.148, 13.914], [7.245, 2.774, 11.068], [7.103, 7.134, 5.661], [3.94, 6.614, 10.786], [1.957, 2.213, 5.325], [7.39, 8.355, 12.57], [1.336, 4.87, 5.842], [6.088, 9.713, 9.869], [8.15, 8.986, 11.252], [8.042, 4.005, 14.955], [0.894, 7.161, 10.521], [2.506, 1.363, 9.932], [1.138, 7.845, 15.038], [3.422, 2.033, 15.793], [8.44, 9.275, 19.138], [3.161, 5.709, 17.518], [1.324, 6.766, 22.094], [4.546, 4.133, 19.555], [9.191, 8.127, 16.662], [8.324, 5.4, 23.57], [10.074, 4.101, 23.199], [4.827, 1.517, 22.097], [4.827, 5.398, 23.566], [7.62, 7.828, 17.81], [8.312, 1.234, 20.011], [1.054, 2.638, 18.343], [6.419, 5.294, 19.442], [6.572, 9.35, 23.196], [6.577, 4.104, 23.197], [1.601, 4.196, 19.455], [6.727, -0.037, 19.496], [6.573, 7.877, 21.804], [1.852, 3.521, 16.612], [1.324, 1.515, 22.098], [9.824, 3.696, 18.513], [1.323, 8.206, 23.619], [8.322, 0.148, 23.574], [4.813, 9.168, 16.748], [9.959, 0.044, 19.513], [10.072, 9.352, 23.197], [3.075, 2.627, 21.813], [10.075, 2.627, 21.811], [8.321, 8.207, 23.616], [4.828, 2.957, 23.624], [4.341, 0.248, 15.641], [1.359, 6.647, 19.966], [4.855, 6.618, 19.987], [4.807, 0.992, 19.947], [4.821, 0.148, 23.569], [10.074, 7.877, 21.807], [3.074, 7.878, 21.807], [9.987, 2.452, 13.754], [8.324, 6.765, 22.092], [3.131, 5.63, 19.514], [6.646, 6.048, 17.6], [4.823, 6.766, 22.092], [3.076, 4.101, 23.199], [1.247, 1.416, 19.992], [1.325, 5.396, 23.568], [6.868, 3.492, 18.811], [5.138, 2.527, 18.532], [1.764, 1.336, 14.848], [2.317, 3.602, 11.968], [10.337, 5.45, 19.287], [10.252, 1.078, 17.767], [8.325, 2.958, 23.624], [6.437, 0.999, 17.835], [10.072, 5.348, 21.612], [5.954, 8.867, 18.581], [8.324, 1.515, 22.099], [3.345, 9.283, 18.049], [1.324, 2.955, 23.627], [3.067, 0.099, 21.613], [6.107, 7.444, 12.05], [3.074, 5.35, 21.613], [10.07, 0.099, 21.614], [2.81, 0.028, 19.44], [4.824, 8.206, 23.62], [6.572, 0.1, 21.613], [4.134, 3.191, 12.393], [2.948, 1.538, 17.971], [1.321, 0.147, 23.571], [6.576, 5.349, 21.609], [6.577, 2.628, 21.81], [3.073, 9.353, 23.197], [0.879, 9.521, 16.608], [8.195, 9.472, 14.972], [4.247, 3.07, 14.319], [9.766, 6.558, 15.091], [6.6, 8.476, 16.171], [1.095, 9.484, 19.231], [8.266, 2.57, 17.118], [1.024, 1.065, 12.294], [0.077, 2.942, 11.318], [1.494, 5.612, 12.38], [4.826, 3.185, 16.741], [8.382, 6.308, 19.655], [4.374, 9.359, 13.27], [5.57, 5.054, 15.34], [10.122, -0.051, 14.505], [0.507, 5.756, 17.22]]}, "run_times": ["melt and quench of 2 cells with the learned potential PET-MAD, 64 runs (160 atoms): 1,929 to 5,325 s each on 4 vCPUs (AMD EPYC, Intel Xeon).", "r²SCAN relaxation, 127 runs (160 atoms): 106 to 887 s each on 16 vCPUs (AMD EPYC, Intel Xeon).", "HSE06 single point, 4 runs (160 atoms): 398 to 723 s each on 16 vCPUs (AMD EPYC, Intel Xeon)."]}